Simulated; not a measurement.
{"formula": "PbGa2I6", "space_group": "R3", "property": "orbital make-up of the electronic states", "method": {"name": "r²SCAN+rVV10, with Löwdin's projections of the states", "program": "our DFT code", "known_error": "In our tests on 61 crystals, our DFT code and VASP agreed within 0.05 eV on a centre and 1 point on a share nine times in ten, but another choice of orbitals often changes a share by 10 to 60% of itself, and typically moves a centre by 0.1 eV, or by 0.3 for an early metal's d and 0.7 for a metal's p."}, "notes": ["Our DFT code projects the states on free atoms' orbitals, made orthogonal by Löwdin's method, and our own script averages over energy, so counts and shares are approximate.", "A shell's centre is the mean energy of the middle 80% of its filled states, over all its element's atoms, and its marks are the means around their 10% and 90% points. Its count includes its share of the bonds, so a formally empty shell has one too.", "Energies are from the valence-band top, and states are counted down to −17 eV. A shell may have gaps between its marks, so its centre is a mean and needn't be a level. Weight in a distant band can pull a mark far out, and the centre too.", "The shares of the highest filled and the lowest empty state are means over any states that are degenerate with them. Those within 0.3 eV can differ, since a flatter band nearby can outweigh that state.", "The rest of the states lies in shells that aren't named, such as most elements' outer s, or in no orbital, as between the atoms.", "These states are calculated without spin–orbit coupling, which would split I 5p and Pb 6p.", "The remaining notes are on the crystal's structure and ground state.", "Without spin–orbit coupling, the gap in r²SCAN+rVV10 of a halide of Tl or Pb is typically about 10% too narrow.", "With spin–orbit coupling a gap in r²SCAN+rVV10 is usually too narrow, so it needn't be nearer the real one than the gap without."], "structure": {"cell": {"a": 7.385, "c": 23.118}, "sites": [["Pb", "3a", 0, 0, 0], ["Ga", "3a", 0, 0, 0.2811], ["Ga", "3a", 0, 0, 0.3844], ["I", "9b", 0.0009, 0.338, 0.0911], ["I", "9b", 0.0017, 0.6656, 0.9082]], "relaxed_in": "r²SCAN+rVV10", "starting_structure": "a calculated one from the Alexandria database"}, "values": {"filled_shells": {"Pb 6s": {"electrons_per_atom": 2.0, "centre_eV": -7.42, "lower_mark_eV": -8.6, "upper_mark_eV": -2.2}, "Pb 6p": {"electrons_per_atom": 1.6, "centre_eV": null, "lower_mark_eV": null, "upper_mark_eV": -1.7}, "Ga 4s": {"electrons_per_atom": 1.1, "centre_eV": -6.49, "lower_mark_eV": -12.2, "upper_mark_eV": -2.7}, "Ga 4p": {"electrons_per_atom": 1.8, "centre_eV": null, "lower_mark_eV": null, "upper_mark_eV": -1.1}, "I 5p": {"electrons_per_atom": 5.2, "centre_eV": -1.95, "lower_mark_eV": -3.8, "upper_mark_eV": -0.8}}, "shares_within_0.3_eV_of_the_valence_band_top_percent": {"I 5p": 76, "Ga 4p": 11, "Ga 4s": 7, "Pb 6s": 3, "Pb 6p": 1, "the rest": 2}, "shares_within_0.3_eV_of_the_conduction_band_bottom_percent": {"I 5p": 38, "Ga 4s": 31, "Pb 6p": 16, "Ga 4p": 5, "the rest": 10}, "shares_of_the_highest_filled_state_percent": {"I 5p": 79, "Ga 4p": 8, "Ga 4s": 8, "Pb 6s": 4, "the rest": 2}, "shares_of_the_lowest_empty_state_percent": {"I 5p": 37, "Ga 4s": 29, "Pb 6p": 18, "Ga 4p": 5, "the rest": 11}}, "ground_state": {"method": "r²SCAN+rVV10", "program": "our DFT code", "energy_above_hull_meV_per_atom": 0, "magnetic_order": "none"}, "notes_on_the_results": {"notes": ["Part of Pb 6p lies far down, among the s bands, which pull its lower mark down to −10.7 eV, and can pull its centre too, which comes out at −3.30 eV, so neither is given as a value.", "Part of Ga 4p lies far down, among the s bands, which pull its lower mark down to −12.3 eV, and can pull its centre too, which comes out at −4.60 eV, so neither is given as a value."]}, "run_times": {"this_property": ["Our DFT code, r²SCAN+rVV10 single point with density of states (9 atoms, 4×4×4 k-mesh, 9×9×9 k-mesh for the density of states): 74 s on 16 vCPUs (Intel Xeon)."]}}